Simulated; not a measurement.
{"formula": "CdFe2O4", "space_group": "Fd-3m", "property": "an insulator's band gap by Slater's half-occupation idea, a semilocal stand-in for GW", "method": {"name": "the DFT-1/2 method, starting from the crystal as relaxed in r²SCAN+U (U = 2.5 eV on Fe)", "program": "VASP 6.6.1; Quantum ESPRESSO 7.5 for the free atoms' tabulated potentials", "run_in": "PBEsol-1/2", "in_general": "Ferreira, Marques and Teles's method (2008) adds to PBEsol the change in an atom's potential on losing half an electron, cut off to give the widest gap. It is self-consistent, without spin–orbit coupling. Against Tran and Blaha's measured gaps (2017), ours average 0.3 eV too wide for 32 semiconductors (at worst 1.0), and too narrow for five wide-gap oxides (0.5), seven wide-gap halides (1.0), and copper(I) oxide and halides (0.9). Quantum ESPRESSO's atomic code gives that change in the potential, and VASP the levels. Our own scripts trim the change, add it to the PAW data, choose the shells and radii, and find the band edges.", "caveats": ["The method is poor for magnets. In our tests the gaps of Fe₂O₃, MnO and NiO lay 0.6, 1.6 and 3.3 eV under the measured ones, Cr₂O₃'s wasn't widened, and CoO's and EuO's stayed closed. Both spins have the same correction here, but Doumont, Tran and Blaha (2019) did little better on the first five with one that depends on the spin. It can also err the other way: ferromagnetic GdN got a least direct gap of 1.9 eV, for a measured optical gap of 0.9 (Trodahl et al., 2007).", "Its base functional and its rule for d shells were kept here partly because the alternatives overshot measured gaps further, and this crystal may have been among those compared."]}, "notes": ["The method is poor for magnets. In our tests the gaps of Fe₂O₃, MnO and NiO lay 0.6, 1.6 and 3.3 eV under the measured ones, Cr₂O₃'s wasn't widened, and CoO's and EuO's stayed closed. Both spins have the same correction here, but Doumont, Tran and Blaha (2019) did little better on the first five with one that depends on the spin. It can also err the other way: ferromagnetic GdN got a least direct gap of 1.9 eV, for a measured optical gap of 0.9 (Trodahl et al., 2007)."], "caution": "Some of these results are doubtful; see the notes after them.", "structure": {"origin_choice": 2, "cell": {"a": 8.733}, "sites": [["Cd", "8a", 0.125, 0.125, 0.125], ["Fe", "16d", 0.5, 0.5, 0.5], ["O", "32e", 0.2673, 0.2673, 0.2673]], "relaxed_in": "r²SCAN+U (U = 2.5 eV on Fe)", "starting_structure": "a calculated one from the Materials Project"}, "values": {"band_gap_in_PBEsol-1/2_in_eV": 1.49, "excess_of_the_least_direct_gap_over_the_band_gap_in_PBEsol-1/2_in_eV": 0.05}, "notes_on_the_results": {"notes": ["Band gap in PBEsol-1/2, by VASP, on the structure and in the magnetic order that r²SCAN+U gave: 1.49 eV, indirect. The least direct gap is 1.54 eV. That is in the zone of the magnetic cell, which is twice as large as the crystal's primitive cell and folds its bands.", "In plain PBEsol, the valence top's projection on the atoms' orbitals is 51% Fe d and 45% O p. Half an electron was taken from O 2p.", "The radii were scanned on a coarser k-mesh, where plain PBEsol gives a gap of 0.41 eV. With O 2p's potential cut off at 1.35, 1.58 and 1.85 Å, the gap is 1.40, 1.49 and 1.33 eV, against 0.41 without it, so 1.54 Å was taken, at the peak of a curve through those. With Fe 3d's potential cut off at 0.48, 0.56 and 0.66 Å, the gap is 1.44, 1.39 and 1.31 eV, against 1.48 without it, so it was left out.", "With the correction, the projection is 51% Fe d and 44% O p at the valence top, and 95% Fe d at the conduction bottom. Both edges have much Fe d in them. The correction lowers all of a shell's orbitals alike, so the method is unreliable for such a gap.", "Band gap in r²SCAN+U itself, by our DFT code in the ground state: 2.40 eV, indirect.", "Moments within atomic spheres in PBEsol-1/2: Fe 4.02 μB (r²SCAN+U has 4.02)."], "on_the_method": {"caveats": ["With the correction, the projection is 51% Fe d and 44% O p at the valence top, and 95% Fe d at the conduction bottom. Both edges have much Fe d in them. The correction lowers all of a shell's orbitals alike, so the method is unreliable for such a gap."]}}, "run_times": {"this_calculation": ["VASP, PBEsol-1/2 ground state and band-edge search, with the coarser runs that choose the correction (28 atoms, 36 k-points, spin-polarised): 1.7 h on 16 vCPUs (AMD EPYC)."]}}